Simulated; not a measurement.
{"formula": "K3VTe2Se2", "space_group": "Fmm2", "property": "Bader charges", "method": {"name": "r²SCAN+rVV10, with Bader's analysis of the density", "program": "our DFT code", "known_error": "In our tests on over 100 crystals, our DFT code's and VASP's mean charges of an element differed by 0.01 e in the median, and by about 0.3 e at most, in perchlorates, where our DFT code's match a calculation with all the electrons."}, "notes": ["A Bader charge is not an oxidation state: in a salt it's usually smaller, and in an alloy it also counts how the atoms share the space.", "Our own script averages the atoms' charges, and gives any maximum of the density on a bond between two like atoms of a non-metal or metalloid to those atoms.", "The values leave out spin–orbit coupling.", "The remaining notes are on the crystal's structure and ground state.", "Without spin–orbit coupling, a narrow gap in r²SCAN+rVV10 of a compound of Sb, Te, Hg or Tl can be too wide as well as too narrow."], "values": {"mean_charges_e": {"K": 0.8, "V": 1.35, "Te": -0.96, "Se": -0.92}, "mean_basin_volumes_Å3": {"K": 22.8, "V": 11.8, "Te": 52.9, "Se": 42.6}}, "structure": {"cell": {"a": 10.63, "b": 12.213, "c": 8.358}, "sites": [["K", "4a", 0, 0, 0], ["K", "8b", 0.25, 0.25, 0.0908], ["V", "4a", 0, 0, 0.5177], ["Te", "8c", 0, 0.172, 0.3466], ["Se", "8d", 0.1732, 0, 0.6734]], "relaxed_in": "r²SCAN+rVV10", "starting_structure": "a calculated one from the Open Quantum Materials Database"}, "ground_state": {"method": "r²SCAN+rVV10", "program": "our DFT code", "energy_above_hull_meV_per_atom": 50, "magnetic_order": "none"}, "run_times": {"this_property": ["Our DFT code, r²SCAN+rVV10 single point with Bader charges (8 atoms, 189 k-points): 83 s on 4 vCPUs (Intel Xeon)."]}}